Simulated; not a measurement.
{"formula": "Zr2Ni2AlBi", "space_group": "I-42d", "property": "orbital make-up of the electronic states", "method": {"name": "r²SCAN, with Löwdin's projections of the states", "program": "our DFT code", "known_error": "In our tests on 61 crystals, our DFT code and VASP agreed within 0.05 eV on a centre and 1 point on a share nine times in ten, but another choice of orbitals often changes a share by 10 to 60% of itself, and typically moves a centre by 0.1 eV, or by 0.3 for an early metal's d and 0.7 for a metal's p."}, "notes": ["Our DFT code projects the states on free atoms' orbitals, made orthogonal by Löwdin's method, and our own script averages over energy, so counts and shares are approximate.", "A shell's centre is the mean energy of the middle 80% of its filled states, over all its element's atoms, and its marks are the means around their 10% and 90% points. Its count includes its share of the bonds, so a formally empty shell has one too.", "Energies are from the valence-band top, and states are counted down to −12 eV, or −17 for Zr 4d, Al 3p, Bi 6s and Bi 6p. A shell may have gaps between its marks, so its centre is a mean and needn't be a level. Weight in a distant band can pull a mark far out, and the centre too.", "The shares of the highest filled and the lowest empty state are means over any states that are degenerate with them. Those within 0.3 eV can differ, since a flatter band nearby can outweigh that state.", "The rest of the states lies in shells that aren't named, such as most elements' outer s, or in no orbital, as between the atoms. Most metals' empty p shells aren't projected on, so their neighbours' counts and shares take in part of that weight.", "These states are calculated without spin–orbit coupling, which would split Bi 6p.", "The remaining notes are on the crystal's structure and ground state.", "In an intermetallic compound, boride, carbide or silicide of a transition metal, the gap in r²SCAN can be too wide as well as too narrow."], "values": {"filled_shells": {"Zr 4d": {"electrons_per_atom": 3.1, "centre_eV": -1.8, "lower_mark_eV": -4.5, "upper_mark_eV": -0.2}, "Ni 3d": {"electrons_per_atom": 8.8, "centre_eV": -1.89, "lower_mark_eV": -2.9, "upper_mark_eV": -1.0}, "Al 3p": {"electrons_per_atom": 2.5, "centre_eV": -1.68, "lower_mark_eV": -4.2, "upper_mark_eV": -0.2}, "Bi 6s": {"electrons_per_atom": 1.6, "centre_eV": -11.49, "lower_mark_eV": -11.8, "upper_mark_eV": -8.5}, "Bi 6p": {"electrons_per_atom": 3.7, "centre_eV": -3.14, "lower_mark_eV": -4.9, "upper_mark_eV": -0.7}}, "shares_within_0.3_eV_of_the_valence_band_top_percent": {"Zr 4d": 51, "Al 3p": 23, "Ni 3d": 15, "Bi 6p": 3, "the rest": 7}, "shares_within_0.3_eV_of_the_conduction_band_bottom_percent": {"Zr 4d": 43, "Ni 3d": 35, "Al 3p": 12, "Bi 6p": 5, "the rest": 4}, "shares_of_the_highest_filled_state_percent": {"Zr 4d": 74, "Al 3p": 13, "Ni 3d": 4, "Bi 6p": 1, "the rest": 8}, "shares_of_the_lowest_empty_state_percent": {"Ni 3d": 41, "Zr 4d": 38, "Al 3p": 13, "Bi 6p": 4, "the rest": 4}}, "structure": {"cell": {"a": 6.09, "c": 12.172}, "sites": [["Zr", "8c", 0, 0, 0.2425], ["Ni", "8d", 0.2361, 0.25, 0.125], ["Al", "4a", 0, 0, 0], ["Bi", "4b", 0, 0, 0.5]], "relaxed_in": "r²SCAN", "starting_structure": "a calculated one from the Open Quantum Materials Database"}, "ground_state": {"method": "r²SCAN", "program": "our DFT code", "energy_above_hull_meV_per_atom": 0, "magnetic_order": "none"}, "run_times": {"this_property": ["Our DFT code, r²SCAN single point with density of states (12 atoms, 6×6×6 k-mesh, 10×10×10 k-mesh for the density of states): 32 s on 16 vCPUs (AMD EPYC)."]}}